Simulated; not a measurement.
{"formula": "CoRh3Ir4", "space_group": "C2/m", "property": "magnetocrystalline anisotropy and orbital moments", "method": {"name": "r²SCAN with spin–orbit coupling, in the projected form, by second variation, summed by tetrahedra", "program": "dft", "known_error": "On 20 ferromagnetic metals in our tests, given their measured structures and orders, it had the measured easy direction for 16 and the anisotropy constant within a factor of two for 10, but another order can reverse its sign. r²SCAN has no unique form for spins that can tilt. On 60 random magnets with small cells, in the DFT code but with smearing, older PAW data and coarser k-meshes, the spin–orbit part in its multicollinear form, which we trust less, differed from the projected form's by a median of 21%, and had the other sign for 6. In the projected form, second variation came within 10% of self-consistent runs for 56 of the 58 of those that had both."}, "notes": ["In the calculated order, spins are parallel out to 2.69 Å, and opposed in all of the Co–Co pairs at 4.65 Å and in 2/3 at 5.38 Å. The real crystal's pattern can be another.", "With so heavy an element, second variation can be a third off a self-consistent result.", "The anisotropy is for 0 K, and includes the dipolar energy. We haven't tested the orbital moments against measurements.", "An element's sites are numbered as they come in the structure.", "The remaining notes are on the crystal's structure and ground state.", "r²SCAN puts the magnetic metals Cr, Fe and Co too low in energy beside many of their compounds, so one that has been made can seem unstable, most of all where that element is among its competing phases.", "r²SCAN can give a metal moments that are too large, or that the real one lacks, and can choose the wrong order."], "structure": {"cell": {"a": 17.572, "b": 2.691, "c": 4.653, "beta": 94.96}, "sites": [["Co", "2a", 0, 0, 0], ["Rh", "2d", 0, 0.5, 0.5], ["Rh", "4i", 0.2494, 0, 0.7497], ["Ir", "4i", 0.1236, 0, 0.3728], ["Ir", "4i", 0.3775, 0, 0.1233]], "relaxed_in": "r²SCAN", "starting_structure": "a calculated one from the Alexandria database"}, "values": {"anisotropy_constant_MJ_per_m3": 1.89, "anisotropy_energy_meV_per_magnetic_atom": 1.3, "easy_axis": "[−0.17 0 1]", "hard_axis": "[0.38 0 1]", "direction_is_clear_of_the_k_point_error": true, "orbital_moments_μB": {"spins along [−0.17 0 1]": {"Co": 0.082, "Rh2": 0.005, "Ir1": -0.008, "Ir2": 0.014}, "spins along b": {"Co": 0.08, "Rh2": 0.011, "Ir1": -0.012, "Ir2": 0.001}}}, "ground_state": {"method": "r²SCAN", "program": "dft", "energy_above_hull_meV_per_atom": 20, "magnetic_order": "antiferromagnetic"}, "notes_on_the_results": {"notes": ["Spin–orbit coupling is added to the collinear state by second variation. In r²SCAN the spin moments within atomic spheres are Co ±2.09, Rh2 ±0.05, Ir2 ±0.10 μB.", "The easiest direction is [−0.17 0 1]. Spins along b cost 1.29 meV per magnetic atom more, and along [0.38 0 1], the hardest, 1.67. The barrier between the first two is K = 1.89 MJ/m³, to within about 0.09 from the k-points and how they are summed.", "In meV per magnetic atom, the energy along b less that along [−0.17 0 1] is made of +1.26 from spin–orbit coupling in second variation with smearing, +0.07 from removing the smearing and −0.04 from the dipolar fields between the atoms (without a sample's shape). Half the change in each element's spin–orbit energy is Co −0.30, Rh +0.46, Ir +1.00. That splits what two elements cause together equally between them, and would add up to the first part if second order were exact.", "Orbital moments are means over a site's atoms, projected on orthogonalised (Löwdin) atomic orbitals, in second variation, and positive where parallel to the atom's spin.", "The dipolar part is summed over the spin density of the run without spin–orbit coupling. It leaves out each atom's field on itself, taking an atom to be all the points that lie nearest to it.", "In its projected form, r²SCAN sees the spin density only along the direction that is being tested, so a tilt of the spins away from that direction has no exchange field.", "The finest k-mesh has 4,860 points. The directions' energies are summed on it by tetrahedra, which have no smearing but converge more slowly with the k-mesh. The density, the spin and orbital moments and the elements' shares have a Gaussian smearing of 0.1 eV. The PAW data and the cutoff, of 627 eV, are the defaults of the DFT code."]}, "run_times": {"this_property": ["r²SCAN single point (16 atoms, 180 k-points, spin-polarised): 46 s on 8 vCPUs (Intel Xeon).", "NumPy and SciPy, dipolar sum over the spin density: 7 s on 8 vCPUs (Intel Xeon).", "r²SCAN single point with force-theorem magnetic anisotropy, continued from the converged state, 2 runs (16 atoms, 180 k-points, spin-polarised): 9.8 min (1,440-point k-mesh for the non-self-consistent bands) and 23 min (4,860-point k-mesh for the non-self-consistent bands) on 8 vCPUs (Intel Xeon).", "Together these used 4.5 vCPU-hours."]}}